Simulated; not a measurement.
{"material": "amorphous SiO₂/largely crystalline HfO₂ with an oxide layer of 50% In and 50% Li", "family": "dipole layers between amorphous silica and largely crystalline hafnia", "design": {"dopant": "Li", "codopant": "In", "share": 50}, "added_cations_1e14_per_cm2": {"In": 3.63, "Li": 3.63}, "method": "Learned potentials made this structure. NEP89 quenched the two films, and PET-MAD relaxed them, and then, with every mass set to 25 u, melted the middle of the stack at 5000 K, held it at 3200 K for 4.5 ps, cooled it to 1400 K in 9 ps and then to 100 K, and relaxed it. r²SCAN at 500 eV (PAW, Γ point, dipole correction) then relaxed it for up to 12 steps, towards 0.12 eV/Å. Atoms tagged 0 stayed where the potentials put them, and those tagged 2 moved as one body. The undoped stacks' and crystalline oxides' values were calculated beforehand in the DFT code, with the same PAW files. A threshold shift is the vacuum step of a blank, which is the same stack with a layer of HfO₂, less this stack's.", "check_against_measurements": "This method missed its check: for six elements, differences between mean shifts were 0.32 V off, where 0.25 was allowed and predicting no change gives 0.44. That supports a large change's direction, and not its size. The other quantities are unchecked. No measured shift was compared for In. No measured shift was compared for Li.", "limits": "There is no silicon channel, gate metal or fixed charge, and the layer was put at the interface by hand. The potentials have no explicit long-range electrostatics. PET-MAD's energies favour large dipoles more than r²SCAN's do, so it probably exaggerates differences between layers. The slab's free faces can set its gap. The melt's height is fixed by an assumed volume for each oxide, which the added thickness mostly repeats.", "note": "This is one small glass. Its step scatters from glass to glass by 0.6 to 1.2 V, depending on the layer, so only the mean of many is a prediction. A state's shares are as the DFT code divides it among the atoms, and another division would give other shares.", "zero_of_the_shifts": "The blank only adds HfO₂ to HfO₂, which should shift nothing, yet its vacuum step lies 0.26 ± 0.05 V from that of the stack with no layer, for an unknown cause. So the zero of these shifts is unsure by about that much, and those from the blank were mostly more negative than the measured ones.", "threshold_shift_of_all_cells_V": {"mean": -0.662, "standard_error": 0.074, "cells": 127, "mean_from_the_stack_with_no_layer": -0.394}, "r2SCAN": {"vacuum_step_hafnia_less_silica_eV": -1.636, "slab_gap_eV": 3.865, "highest_filled_state_shares": {"O": 0.95, "Si": 0.0, "Hf": 0.05, "Li": 0.0, "In": 0.0}, "lowest_empty_state_shares": {"O": 0.5, "Si": 0.02, "Hf": 0.25, "Li": 0.02, "In": 0.21}, "threshold_shift_V": -0.308, "largest_force_left_eV_per_angstrom": 0.105, "dopants": {"In": {"effective_coordination_number": 4.83, "oxygen_bond_angstrom": 2.132, "share_of_its_oxygens_on_Si": 0.42, "share_of_its_oxygens_on_Hf": 0.68}, "Li": {"effective_coordination_number": 3.18, "oxygen_bond_angstrom": 1.996, "share_of_its_oxygens_on_Si": 0.57, "share_of_its_oxygens_on_Hf": 0.71}}, "Si_O_Si_bridges": 40, "oxygens_on_one_Si": 16, "O_O_bonds": 0}, "structure_from_the_learned_potentials": {"cell_angstrom": [10.5, 10.5, 28.0], "elements": "O O O O O Si Si O Si Si Si Si O O O O O O Si O O O Si O Si Si O Si Si O O O O O O Si O O O O Si O O O O Si Si Si O O O Si Si Si O O O O O O O Si O O O Si O O Si Si O O Hf Hf O Hf Hf O Hf O O O O O Hf O O O O Hf O O Hf Hf Hf Hf Hf O Hf O O Hf Hf O O O O O O O O Hf O O Hf O Hf O O O O O Hf O O Hf O O O O O Hf O O O O Hf O Hf O O O Hf O O Li O In In O In Li O Li O In Li O O O", "tags": "1110001010101101001111000100110001011100111010110101001111011100011100002121211222111211111221211111222121112222222222212111111221222111211212221111111111111111", "positions_angstrom": [[7.447, 0.688, 9.637], [1.036, 7.86, 9.372], [0.663, 4.406, 16.83], [3.056, 2.138, 5.136], [9.836, 2.84, 7.428], [6.588, 8.017, 8.385], [0.652, 2.835, 16.403], [6.633, 6.939, 7.181], [2.605, 8.246, 9.126], [5.746, 5.693, 6.693], [3.07, 6.859, 11.526], [9.728, 3.36, 5.874], [9.405, 9.498, 10.189], [2.149, 5.85, 10.602], [7.892, 8.933, 8.23], [3.184, 1.76, 13.582], [4.562, 0.267, 6.303], [6.863, 2.815, 7.368], [5.973, 7.318, 11.411], [0.328, 3.388, 11.561], [9.558, 1.113, 11.716], [6.444, 7.273, 9.836], [1.737, 2.535, 5.969], [1.404, 1.349, 7.045], [3.181, 6.99, 6.548], [0.778, 6.29, 9.795], [0.522, 5.616, 8.377], [4.098, 9.515, 7.169], [0.079, 9.563, 14.154], [3.109, 9.602, 13.368], [2.936, 9.624, 8.321], [5.341, 8.984, 8.058], [10.031, 4.957, 5.999], [10.406, 9.227, 12.588], [1.696, 6.51, 6.147], [0.427, 1.831, 11.142], [1.655, 0.951, 11.756], [4.085, 4.903, 17.457], [3.284, 7.019, 8.183], [5.412, 4.876, 8.054], [6.339, 10.003, 12.681], [0.541, 1.714, 9.538], [3.208, 8.231, 10.626], [1.871, 3.975, 6.738], [4.638, 6.31, 11.449], [6.883, 3.196, 5.774], [3.574, 2.101, 15.084], [9.606, 4.508, 11.61], [3.531, 8.483, 6.047], [4.564, 3.334, 15.12], [0.426, 2.668, 5.013], [2.307, 0.466, 13.163], [5.512, 3.273, 8.168], [0.095, 1.511, 8.001], [10.04, 5.831, 10.708], [6.986, 6.635, 12.453], [2.46, 6.906, 12.998], [2.161, 2.409, 15.899], [6.562, 4.777, 5.644], [7.913, 9.676, 12.438], [6.023, 9.638, 14.251], [8.502, 10.192, 9.007], [9.449, 0.382, 7.903], [4.343, 6.039, 5.968], [8.344, 2.953, 5.166], [9.28, 9.994, 11.696], [5.538, 3.093, 9.76], [5.598, 8.829, 11.815], [0.892, 5.282, 6.839], [4.426, 1.811, 5.926], [4.299, 2.592, 7.35], [5.72, 2.302, 5.078], [7.488, 1.964, 22.557], [9.153, 0.81, 16.777], [2.236, 0.82, 22.976], [0.642, 8.538, 18.883], [3.988, 1.971, 22.556], [7.989, 7.02, 17.754], [7.236, 8.603, 18.832], [2.232, 6.074, 22.984], [0.485, 3.224, 20.978], [9.236, 8.514, 22.925], [5.86, 4.43, 19.4], [9.227, 9.128, 19.332], [2.254, 0.453, 17.387], [5.74, 0.82, 22.979], [2.98, 9.144, 16.876], [0.563, 1.802, 17.685], [4.131, 0.816, 15.932], [5.959, 10.253, 16.05], [5.773, 2.567, 17.749], [0.483, 5.749, 21.169], [3.983, 7.224, 22.554], [4.113, 8.541, 18.679], [9.236, 9.882, 21.447], [6.502, 3.234, 15.719], [7.455, 3.086, 18.893], [0.203, 9.773, 17.246], [7.725, 5.587, 13.964], [2.443, 7.252, 18.85], [9.233, 6.072, 22.987], [0.485, 1.967, 22.557], [5.737, 9.885, 21.451], [0.58, 8.182, 14.87], [5.735, 6.076, 22.983], [2.203, 9.836, 19.228], [8.881, 6.522, 15.352], [7.876, 9.552, 17.024], [7.488, 0.499, 21.159], [5.735, 3.262, 22.931], [9.236, 3.259, 22.939], [2.235, 9.888, 21.448], [2.232, 8.515, 22.92], [0.484, 8.475, 20.967], [7.486, 7.221, 22.556], [0.484, 0.502, 21.161], [9.235, 4.631, 21.464], [7.495, 3.222, 20.978], [5.732, 8.516, 22.926], [3.29, 1.622, 18.469], [3.986, 8.476, 20.968], [7.672, 4.183, 17.134], [2.223, 5.726, 17.594], [2.272, 4.344, 19.204], [7.373, 3.67, 14.038], [9.346, 8.17, 16.307], [9.851, 2.383, 15.606], [7.49, 8.471, 20.969], [3.984, 5.748, 21.171], [6.044, 1.031, 12.329], [3.989, 0.502, 21.163], [5.735, 4.636, 21.461], [2.237, 3.262, 22.931], [5.658, 9.824, 19.341], [9.167, 4.31, 19.28], [7.268, 1.324, 15.862], [0.484, 7.223, 22.553], [8.434, 1.451, 18.459], [4.131, 3.363, 18.831], [9.234, 0.815, 22.977], [5.604, 7.191, 19.092], [7.487, 5.748, 21.17], [2.232, 4.635, 21.46], [3.987, 3.224, 20.974], [5.503, 8.618, 17.088], [4.233, 5.216, 15.36], [9.241, 9.85, 15.01], [9.332, 5.366, 17.496], [7.035, 2.188, 10.95], [2.832, 6.41, 15.832], [6.047, 5.92, 17.533], [0.533, 6.471, 13.468], [9.554, 5.198, 13.088], [5.084, 5.006, 10.022], [1.092, 0.321, 14.314], [2.759, 8.147, 14.797], [0.57, 3.136, 19.186], [8.223, 3.85, 11.136], [6.167, 5.493, 15.484], [0.19, 7.025, 17.544]]}, "structure_after_r2SCAN": {"cell_angstrom": [10.5, 10.5, 28.0], "elements": "O O O O O Si Si O Si Si Si Si O O O O O O Si O O O Si O Si Si O Si Si O O O O O O Si O O O O Si O O O O Si Si Si O O O Si Si Si O O O O O O O Si O O O Si O O Si Si O O Hf Hf O Hf Hf O Hf O O O O O Hf O O O O Hf O O Hf Hf Hf Hf Hf O Hf O O Hf Hf O O O O O O O O Hf O O Hf O Hf O O O O O Hf O O Hf O O O O O Hf O O O O Hf O Hf O O O Hf O O Li O In In O In Li O Li O In Li O O O", "tags": "1110001010101101001111000100110001011100111010110101001111011100011100002121211222111211111221211111222121112222222222212111111221222111211212221111111111111111", "positions_angstrom": [[7.474, 0.699, 9.665], [1.036, 7.892, 9.343], [0.889, 4.752, 16.774], [3.056, 2.138, 5.136], [9.836, 2.84, 7.428], [6.588, 8.017, 8.385], [0.85, 3.175, 16.354], [6.633, 6.939, 7.181], [2.608, 8.255, 9.113], [5.746, 5.693, 6.693], [3.079, 6.95, 11.544], [9.728, 3.36, 5.874], [9.445, 9.544, 10.196], [2.122, 5.932, 10.659], [7.892, 8.933, 8.23], [3.355, 2.044, 13.508], [4.562, 0.267, 6.303], [6.863, 2.815, 7.368], [5.986, 7.393, 11.417], [0.34, 3.524, 11.517], [9.617, 1.217, 11.694], [6.442, 7.301, 9.845], [1.737, 2.535, 5.969], [1.404, 1.349, 7.045], [3.181, 6.99, 6.548], [0.774, 6.333, 9.779], [0.522, 5.616, 8.377], [4.098, 9.515, 7.169], [0.24, 9.85, 14.128], [3.266, 9.881, 13.296], [2.936, 9.624, 8.321], [5.341, 8.984, 8.058], [10.031, 4.957, 5.999], [10.52, 9.411, 12.59], [1.696, 6.51, 6.147], [0.467, 1.967, 11.115], [1.759, 1.185, 11.717], [4.275, 5.248, 17.437], [3.284, 7.019, 8.183], [5.412, 4.876, 8.054], [6.418, 10.086, 12.669], [0.55, 1.775, 9.52], [3.221, 8.285, 10.604], [1.871, 3.975, 6.738], [4.646, 6.389, 11.48], [6.883, 3.196, 5.774], [3.756, 2.422, 15.004], [9.617, 4.638, 11.603], [3.531, 8.483, 6.047], [4.728, 3.672, 15.054], [0.426, 2.668, 5.013], [2.467, 0.749, 13.106], [5.512, 3.273, 8.168], [0.095, 1.511, 8.001], [9.991, 5.932, 10.648], [7.028, 6.744, 12.45], [2.51, 7.108, 13.026], [2.339, 2.715, 15.815], [6.562, 4.777, 5.644], [7.993, 9.747, 12.437], [6.146, 9.764, 14.262], [8.51, 10.191, 9.011], [9.449, 0.382, 7.903], [4.343, 6.039, 5.968], [8.344, 2.953, 5.166], [9.351, 10.096, 11.687], [5.563, 3.104, 9.762], [5.648, 8.915, 11.824], [0.892, 5.282, 6.839], [4.426, 1.811, 5.926], [4.299, 2.592, 7.35], [5.72, 2.302, 5.078], [7.714, 2.374, 22.543], [9.33, 1.154, 16.74], [2.461, 1.231, 22.963], [0.858, 8.922, 18.862], [4.213, 2.381, 22.543], [8.203, 7.376, 17.749], [7.452, 8.967, 18.83], [2.458, 6.484, 22.971], [0.71, 3.634, 20.964], [9.461, 8.924, 22.912], [6.078, 4.825, 19.38], [9.444, 9.513, 19.311], [2.459, 0.825, 17.358], [5.965, 1.231, 22.966], [3.196, 9.53, 16.861], [0.769, 2.174, 17.656], [4.355, 1.164, 15.858], [6.14, 10.527, 16.009], [5.989, 2.921, 17.78], [0.708, 6.16, 21.156], [4.208, 7.634, 22.541], [4.327, 8.913, 18.688], [9.461, 10.292, 21.434], [6.64, 3.538, 15.764], [7.683, 3.467, 18.893], [0.394, 10.131, 17.219], [7.876, 5.839, 13.986], [2.663, 7.631, 18.83], [9.458, 6.482, 22.974], [0.71, 2.377, 22.544], [5.962, 10.296, 21.438], [0.768, 8.506, 14.894], [5.96, 6.487, 22.97], [2.417, 10.225, 19.21], [9.082, 6.847, 15.322], [8.061, 9.894, 17.005], [7.713, 0.909, 21.146], [5.96, 3.673, 22.918], [9.461, 3.669, 22.926], [2.46, 10.298, 21.434], [2.457, 8.926, 22.906], [0.71, 8.886, 20.954], [7.711, 7.632, 22.543], [0.71, 0.913, 21.148], [9.46, 5.042, 21.451], [7.72, 3.632, 20.965], [5.957, 8.927, 22.912], [3.498, 2.019, 18.409], [4.211, 8.886, 20.954], [7.893, 4.503, 17.106], [2.415, 6.098, 17.59], [2.479, 4.736, 19.199], [7.555, 3.936, 14.106], [9.535, 8.501, 16.306], [10.046, 2.711, 15.567], [7.715, 8.881, 20.956], [4.21, 6.159, 21.158], [6.124, 1.113, 12.325], [4.214, 0.912, 21.15], [5.96, 5.047, 21.448], [2.462, 3.672, 22.918], [5.891, 10.208, 19.319], [9.388, 4.708, 19.253], [7.41, 1.622, 15.842], [0.709, 7.634, 22.54], [8.642, 1.837, 18.412], [4.338, 3.74, 18.83], [9.459, 1.226, 22.964], [5.817, 7.562, 19.132], [7.712, 6.158, 21.157], [2.458, 5.045, 21.447], [4.212, 3.634, 20.961], [5.714, 8.914, 17.1], [4.419, 5.552, 15.343], [9.406, 10.157, 14.982], [9.534, 5.708, 17.418], [7.101, 2.26, 10.93], [3.071, 6.79, 15.855], [6.224, 6.308, 17.535], [0.623, 6.686, 13.522], [9.656, 5.386, 13.061], [5.099, 5.008, 10.066], [1.252, 0.609, 14.25], [2.941, 8.467, 14.758], [0.755, 3.549, 19.16], [8.226, 3.959, 11.179], [6.342, 5.815, 15.507], [0.4, 7.369, 17.562]]}, "run_times": ["melt and quench of 2 cells with the learned potential PET-MAD, 64 runs (160 atoms): 4,083 to 8,524 s each on 4 vCPUs (AMD EPYC).", "r²SCAN relaxation, 127 runs (160 atoms): 105 to 904 s each on 16 vCPUs (AMD EPYC, Intel Xeon).", "HSE06 single point, 4 runs (160 atoms): 442 to 1,433 s each on 16 vCPUs (AMD EPYC, Intel Xeon)."]}